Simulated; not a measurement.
{"formula": "Li2(BH4)(NH2)", "space_group": "R-3", "property": "surface energy and band edges", "of": {"face": "(0 1 -1 2)", "termination": "H (out of HN), with half a plane of H at 0.39 Å, H at 0.64 Å, N (out of HN) at 0.73 Å and LiH4 at 0.94 Å beneath it as cut"}, "method": {"name": "r²SCAN on a slab, with HSE06 for the band edges that are marked so", "program": "dft", "known_error": "In our tests on ten faces, ionisation energies were on average 0.4 eV off in HSE06 and 0.8 in r²SCAN, and up to 1.1 and 1.7 too low (MgO), and seven faces' affinities 0.3 and 0.4 eV off on average, and up to 0.9 and 1.2; the surface energy is untested."}, "notes": ["The band edges are the crystal's own, and leave out the face's states in the gap.", "The cut isn't flat, but goes round some atoms.", "The cut breaks 9.6 Li–H (2.07 to 2.30 Å) and 1.6 Li–N (2.10 Å) bonds per nm², besides 1.6 Li–H (2.43 Å) contacts, for the two new faces together.", "The slab is bare and stoichiometric. A learned potential (PET-OMat) chose its cut and starting positions, from which r²SCAN relaxed it, with its middle held. A reconstruction may have been missed.", "The remaining notes are on the crystal's structure and ground state.", "The gap in r²SCAN is typically 20 to 30% too narrow, by our tests."], "caution": "Some of these results are doubtful; see the notes after them.", "structure": {"cell": {"a": 14.282, "c": 8.998}, "sites": [["Li", "18f", 0.0316, 0.1483, 0.0831], ["Li", "18f", 0.0455, 0.6045, 0.8872], ["B", "18f", 0.0094, 0.4198, 0.844], ["N", "18f", 0.0292, 0.1566, 0.8537], ["H", "18f", 0.0082, 0.7249, 0.8898], ["H", "18f", 0.0096, 0.5253, 0.2412], ["H", "18f", 0.0141, 0.7568, 0.4412], ["H", "18f", 0.0366, 0.1309, 0.7508], ["H", "18f", 0.0679, 0.4745, 0.946], ["H", "18f", 0.0892, 0.2357, 0.8526]], "relaxed_in": "r²SCAN", "starting_structure": "a calculated one from the Materials Project", "slab": {"atoms": 300, "thickness_A": 21.1, "surface_cell": {"a": 8.77, "b": 14.28, "gamma": 90.0}}}, "values": {"surface_energy_J_per_m2": 0.15, "ionisation_energy_eV": 6.17, "electron_affinity_eV": 1.37, "ionisation_energy_hse06_eV": 6.88, "electron_affinity_hse06_eV": 1.23, "gap_at_face_eV": 4.2, "filled_surface_states_above_valence_top_eV": 0.6, "tensile_surface_stress_averaged_over_directions_N_per_m": 0.0, "outer_atoms_move_out_from_slab_middle_A": {"H": -0.08}}, "ground_state": {"method": "r²SCAN", "program": "dft", "energy_above_hull_meV_per_atom": 17, "magnetic_order": "none"}, "notes_on_the_results": {"notes": ["The face is weakly bound and r²SCAN lacks long-range dispersion forces, so its surface energy may be too low."]}, "run_times": {"this_property": ["The learned potential PET-OMat, first guess at the structure, which DFT may not use (60 atoms): 13 s on 4 vCPUs (AMD EPYC).", "The learned potential PET-OMat, screening and relaxations of candidate slabs, 5 runs: from 8 s (at most 128 atoms) to 38 min (at most 200 atoms, 5 faces) on 16 vCPUs, summing to 78 min.", "r²SCAN relaxation in a fixed cell, 8 runs (4 k-points, cell with vacuum): from 23 s (180 atoms, 4 steps) to 72 s (300 atoms, 5 steps) on 16 vCPUs (AMD EPYC), summing to 5.7 min.", "r²SCAN single point, 13 runs: from 9 s (60 atoms, 36 k-points) to 67 s (300 atoms, 6 k-points, cell with vacuum) on 16 vCPUs (AMD EPYC), summing to 5.3 min.", "r²SCAN single point (60 atoms, 20 k-points): 15 s on 4 vCPUs (AMD EPYC).", "r²SCAN single point with band energies, 5 runs: from 5 s (60 atoms, 3×3×3 k-mesh, bands at 1 k-point) to 2.9 min (300 atoms, 6 k-points, bands at 17 k-points, cell with vacuum) on 16 vCPUs (AMD EPYC), summing to 6.2 min.", "HSE06 single point with band energies (60 atoms, 3×3×3 k-mesh, bands at 1 k-point): 20 s on 16 vCPUs (AMD EPYC).", "HSE06 single point, 3 runs (cell with vacuum): from 56 s (120 atoms, 4 k-points) to 2.0 min (180 atoms, 4 k-points) on 16 vCPUs (AMD EPYC), summing to 4.2 min.", "Together these used 27 vCPU-hours.", "These runs were for 4 cuts of its faces together."]}}